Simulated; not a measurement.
{"formula": "Zn3P2", "space_group": "P4_2/nmc", "property": "sound speeds, the Debye temperature, and rough estimates of the thermal conductivity", "method": {"name": "Christoffel's equation for sound, starting from the crystal as relaxed in MS2", "program": "VASP 6.6.1", "in_general": "The elastic constants, from strained cells in the ground state's own method, give the speeds and the Debye temperature. Cahill's model gives the conductivity of a glass, and Slack's formula a rough one for the crystal, with no scattering calculated and the anharmonicity guessed from Poisson's ratio. In our test on 51 measured crystals, with r²SCAN's elastic constants, Slack's was typically off by a factor of 2.6, either way. The ground state's own program gives the stresses. Our own scripts fit the elastic constants to them, and apply the published formulas."}, "caution": "Some of these results are doubtful; see the notes after them.", "structure": {"origin_choice": 2, "cell": {"a": 8.009, "c": 11.255}, "sites": [["Zn", "8g", 0.25, 0.0301, 0.1361], ["Zn", "8g", 0.25, 0.5021, 0.3954], ["Zn", "8g", 0.25, 0.53, 0.8598], ["P", "4c", 0.75, 0.25, 0.0016], ["P", "4d", 0.25, 0.25, 0.4966], ["P", "8f", 0.0022, 0.9978, 0.25]], "relaxed_in": "MS2", "starting_structure": "a measured one from the Crystallography Open Database"}, "values": {"longitudinal_sound_speed_of_a_polycrystal_in_km/s": null, "shear_sound_speed_of_a_polycrystal_in_km/s": null, "Debye_mean_of_the_sound_speeds_in_km/s": null, "highest_sound_speed_in_any_direction_in_km/s": null, "lowest_sound_speed_in_any_direction_in_km/s": null, "acoustic_impedance_of_a_polycrystal_in_MRayl": null, "Debye_temperature_from_the_elastic_constants_in_K": null, "least_lattice_thermal_conductivity_at_300_K_by_Cahill's_model_in_W/(m_K)": null, "lattice_thermal_conductivity_at_300_K_by_Slack's_formula_in_W/(m_K)": null}, "notes_on_the_results": {"notes": ["Sound, from the elastic constants by VASP's MS2: there are no speeds to give.", "Stiffness: a strain of about 1% moves atoms by up to 0.22 Å, too far for the stresses to be taken as linear in it, so there are no reliable elastic constants. The crystal is very soft along that motion, or unstable. Atoms of the site Zn2 move furthest, one of them roughly along a, under the strain ε₂ = −1%, ε₅ = +1.5% (x along a and y in the plane of a and b).", "A linear fit to the stresses all the same gives, in GPa, C₁₁ = 137, C₁₂ = 31.1, C₁₃ = 53.9, C₃₃ = 108, C₄₄ = 28.3, C₆₆ = 27.3 (atoms relaxed under strains of about 1%, x along a and y in the plane of a and b). Hill's mean of those gives a bulk modulus of 73.2 GPa and a shear modulus of 31.9 GPa. These numbers may be far off, and don't count as results."]}, "run_times": {"this_calculation": ["The learned potential PET-OMat, finite-difference Hessian to precondition DFT's relaxation, 4 runs (40 atoms): 12 to 16 s each on 4 vCPUs (AMD EPYC), summing to 55 s.", "VASP, MS2 relaxation in a fixed cell for the elastic constants, 4 runs (40 atoms, 72 k-points): from 84 min (8 steps) to 4.5 h (16 steps) on 32 vCPUs, summing to 11 h.", "Together these used 364 vCPU-hours."]}}